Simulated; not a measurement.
{"fragment": "Hdmap", "formula": "C5H13NO", "abbreviations": {"Hdmap": "1-dimethylamino-2-propanol, C5H13NO"}, "face": "NiSi₂(111)", "about": "Part of a network of reactions for the thermal atomic layer deposition of NiSi2 on itself. The slab was cut from the crystal at rev-vdW-DF2's lattice (a = 5.437 Å), and is 10.9 Å thick, with its lowest 50% of atoms held and Si outermost. In rev-vdW-DF2 it had the lowest surface energy of 18 endings of 9 low-index faces that aren't polar, each in its smallest cell, at chemical potentials midway between those of the film's equilibria with its two neighbouring solids. In rev-vdW-DF2's tests of this slab with Cl, CO and an adatom, a finer k-mesh than the energies' moved an energy of adsorption by up to 0.02 eV (2.5%), a wider cell (where the site was the same) by 0.009 eV (1.1%), and more held layers by 0.01 eV (1.2%), where the percentages are of those energies' mean size.", "method": "Plane-wave PAW DFT. rev-vdW-DF2 made the structures and vibrations, from starts that learned potentials proposed, and r²SCAN+rVV10, optB88-vdW and RPBE are single points on those structures. optB88-vdW is close kin to rev-vdW-DF2, so their agreement shows little, and RPBE has no dispersion, so it binds large fragments too weakly. A star marks what is adsorbed. Each fragment is alone in its cell on a clean face, where a film that grows is crowded and rough. Energies are electronic, with no zero-point energy unless they say so. The slab is Ni36Si72, with its lowest 54 atoms held, in a cell of 1.15 nm² by 30 Å, with a dipole correction. Its k-mesh is 2×2 shifted for structures and 3×3 shifted for energies, which are extrapolated from a Gaussian smearing of 0.2 eV. Each energy had a search for lower electronic states. rev-vdW-DF2's also tested for a magnet, and the other methods have spin only where it found one. Free molecules and solids were relaxed in rev-vdW-DF2 too, in cells and meshes of their own, and each method has one cutoff for them and the slab. Atoms count as bonded within 1.22 times the sum of their covalent radii plus 0.1 Å, and hollows of different stacking aren't told apart. Wavenumbers are with the slab held still, so by the reduced mass the stretch of a bond to one of its atoms is too low, by up to about half where that atom is much the lighter.", "search": "The learned potential PET-MAD relaxed 112 starts, which were made by docking it at random sites. It then tried 96 changes to the lowest. Another learned potential relaxed 144 more starts. DFT relaxed 5 of the proposed structures.", "known_errors": ["Against 9 binding energies of H, O and small molecules on Ru, Rh and Ir, derived from measurements, the mean absolute error was 0.33 eV (29% of the mean size) in rev-vdW-DF2, 0.49 (43%) in r²SCAN+rVV10, 0.33 (29%) in optB88-vdW and 0.29 (25%) in RPBE. In rev-vdW-DF2, all of them were too strong. RPBE's error is mostly that of NH₃ and two alkanes, which it binds too weakly or not at all. In rev-vdW-DF2, 7 differences between them of over 0.2 eV (0.61 on average) were 25% off, and 100% had the right sign. So rev-vdW-DF2 missed our pass mark (0.2 eV and 25%, with differences under 50% off and 85% right in sign). Trends between faces are barely tested. No measured case had a halogen, a precursor or a large ligand, or was on Mo or a compound.", "A random 75 early fragments were searched again, about three times as hard and from another seed. In rev-vdW-DF2 that found a state over 0.1 eV lower (3% of a mean formation energy) in 6 of them, by at most 0.8 eV. The larger ones among them had had about 50 to 65 starts on PET-MAD, where later ones have 112."], "first_starts_that_became_something_else_on_PET-MAD": {"CH3NH(CH3)CH2CH(CH3)O*": 5}, "adsorption_energy_eV": {"reaction": "Hdmap(g) → Hdmap*", "rev-vdW-DF2": -1.06, "r²SCAN+rVV10": -1.23, "optB88-vdW": -1.14, "RPBE": 0.08, "range": "1.31 eV, 149% of their mean size (0.17 eV without RPBE)", "signs": "differ, but only by RPBE's"}, "formation_energy_eV": {"reaction": "5 CH4(g) + H2O(g) + NH3(g) → Hdmap* + 6 H2(g)", "rev-vdW-DF2": 3.45, "r²SCAN+rVV10": 3.85, "optB88-vdW": 3.34, "RPBE": 5.72, "range": "2.38 eV, 58% of their mean size (0.51 eV without RPBE)", "signs": "agree"}, "desorption": {"about": "Whole, by detailed balance with an ideal gas, assuming that every collision sticks with no barrier, on 15 sites a nm². It may react sooner. The adsorbate's atoms vibrate harmonically on a rigid slab, with imaginary modes and those under 50 cm⁻¹ raised to that, which understates the entropy of what is loosely bound.", "°C": [200, 300, 400], "rev-vdW-DF2_zero_point_change_on_adsorbing_eV": 0.06, "free_energy_of_adsorption_at_10_Pa_eV": {"rev-vdW-DF2": [0.34, 0.62, 0.88], "r²SCAN+rVV10": [0.17, 0.45, 0.72], "optB88-vdW": [0.26, 0.53, 0.8]}, "log10_rate_constant_per_s": {"rev-vdW-DF2": [7.6, 9.3, 10.4], "r²SCAN+rVV10": [5.8, 7.8, 9.2], "optB88-vdW": [6.7, 8.6, 9.8], "range": [1.8, 1.5, 1.2]}, "unbound_at_this_structure_or_too_weakly_bound_for_a_rate_in": ["RPBE"]}, "in_rev-vdW-DF2": {"bonded": "N to 1 Si", "bonds_to_the_slab_Å": {"N12–Si(s)": [2.09]}, "own_bonds_Å": {"C1–C5": 1.52, "C5–O7": 1.44, "C5–C9": 1.52, "C9–N12": 1.5, "N12–C13": 1.48, "N12–C17": 1.49}, "bader_charge_e": -0.01, "bader_charges_e": {"C1": 0.01, "C5": 0.49, "O7": -1.05, "C9": 0.27, "N12": -1.11, "C13": 0.27, "C17": 0.26}, "work_function_eV": {"clean": 4.74, "with_it": 3.38}, "largest_move_of_a_slab_atom_Å": 0.06, "wavenumbers_cm-1": "29 51 54 90 109 137 151 229 241 243 266 275 315 320 392 412 432 470 565 771 838 889 917 978 994 1033 1070 1077 1098 1141 1176 1224 1233 1307 1312 1347 1362 1378 1379 1397 1411 1425 1434 1441 1447 1450 1456 2889 2908 2935 2937 2941 3005 3005 3008 3017 3022 3033 3047 3675", "poses_and_their_eV_above_it_on_the_structures_mesh": [["N to 1 Si", 0.0], ["N to 1 Si", 0.02], ["N to 1 Si", 0.15], ["N to 1 Si", 0.2]], "structure_Å": "C1 0.00 0.00 4.06; H2 -1.08 0.20 3.96; H3 0.33 0.35 5.05; H4 0.54 0.58 3.29; C5 0.29 -1.49 3.91; H6 1.38 -1.65 3.99; O7 -0.39 -2.27 4.90; H8 -0.19 -1.89 5.77; C9 -0.18 -1.94 2.53; H10 0.36 -1.32 1.80; H11 -1.26 -1.74 2.42; N12 0.03 -3.37 2.15; C13 1.34 -3.89 2.63; H14 2.14 -3.22 2.31; H15 1.51 -4.88 2.18; H16 1.32 -3.98 3.72; C17 -1.06 -4.24 2.66; H18 -2.01 -3.91 2.23; H19 -1.10 -4.18 3.75; H20 -0.86 -5.27 2.33; Si(s) 0.03 -3.42 0.06"}, "run_times": ["a search for a fragment's poses with the learned potential PET-MAD (128 atoms): 1,435 s on 16 vCPUs (AMD EPYC).", "relaxations with a learned potential, and not DFT (128 atoms): 32 s on one shared H100.", "rev-vdW-DF2 relaxation of a slab, 6 runs (108 to 128 atoms): 33 to 665 s each on 16 vCPUs (AMD EPYC, Intel Xeon).", "rev-vdW-DF2 single point on a slab, with a search for lower electronic states, 3 runs (108 to 128 atoms): 26 to 496 s each on 16 vCPUs (AMD EPYC).", "r²SCAN+rVV10 single point on a slab, with a search for lower electronic states, 2 runs (108 to 128 atoms): 154 to 284 s each on 16 vCPUs (AMD EPYC).", "optB88-vdW single point on a slab, with a search for lower electronic states, 2 runs (108 to 128 atoms): 47 to 70 s each on 16 vCPUs (AMD EPYC).", "RPBE single point on a slab, with a search for lower electronic states, 2 runs (108 to 128 atoms): 34 to 48 s each on 16 vCPUs (AMD EPYC).", "rev-vdW-DF2 force constants of an adsorbate by finite differences in the DFT code, 4 runs (128 atoms): 1,199 to 1,730 s each on 16 vCPUs (Intel Xeon)."]}